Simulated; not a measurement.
{"formula": "La12Mn5C15", "space_group": "P-62m", "property": "electric field gradients and quadrupole couplings", "method": {"name": "r²SCAN", "program": "dft", "known_error": "In our tests on 74 crystals, none a known magnet or with a U, 83 quadrupole couplings lay typically 10% from the measured ones, but small ones can be far off, and in four salts with nearly degenerate d orbitals Fe's Mössbauer splittings were mostly 1.6 to 3 times too large."}, "notes": ["The gradients are for atoms at rest. Vzz is the tensor's principal value of largest size. A coupling is the size of eQVzz/h, for the isotope's tabulated quadrupole moment Q (Stone, IAEA, INDC(NDS)-0833, 2021). A site's number counts its element's sites in the structure's order.", "The gradients are those of the magnetic state, whose order, uneven filling of the orbitals or slight distortion can give a site a gradient or an asymmetry that the structure's symmetry forbids. Where it makes a site's atoms differ, the largest is given. An NQR line leaves out the hyperfine field of that order, which would split it.", "The remaining notes are on the crystal's structure and ground state.", "r²SCAN can give a metal moments that are too large, or that the real one lacks, and can choose the wrong order."], "caution": "Some of these results are doubtful; see the notes after them.", "values": {"sites": {"La1": {"Vzz_1e21_V_per_m2": -15.7, "asymmetry": 0.18, "isotope": "139La", "quadrupole_coupling_size_MHz": 78.0, "highest_NQR_line_MHz": 16.7}, "La2": {"Vzz_1e21_V_per_m2": 8.19, "asymmetry": 0.72, "isotope": "139La", "quadrupole_coupling_size_MHz": 40.8, "highest_NQR_line_MHz": 8.26}, "La3": {"Vzz_1e21_V_per_m2": 19.4, "asymmetry": 0.32, "isotope": "139La", "quadrupole_coupling_size_MHz": 96.5, "highest_NQR_line_MHz": 20.5}, "Mn1": {"Vzz_1e21_V_per_m2": 9.36, "asymmetry": 0.0, "Vzz_axis": "along c", "isotope": "55Mn", "quadrupole_coupling_size_MHz": 74.7, "highest_NQR_line_MHz": 22.4}, "Mn2": {"Vzz_1e21_V_per_m2": 8.3, "asymmetry": 0.62, "Vzz_axis": "along c", "isotope": "55Mn", "quadrupole_coupling_size_MHz": 66.2, "highest_NQR_line_MHz": 18.7}, "C1": {"Vzz_1e21_V_per_m2": 1.33, "asymmetry": 0.79}, "C2": {"Vzz_1e21_V_per_m2": -2.78, "asymmetry": 0.1}, "C3": {"Vzz_1e21_V_per_m2": -3.93, "asymmetry": 0.49}, "C4": {"Vzz_1e21_V_per_m2": -2.32, "asymmetry": 0.91}}}, "structure": {"cell": {"a": 10.963, "c": 5.46}, "sites": [["La", "3f", 0.206, 0, 0], ["La", "3f", 0.5805, 0, 0], ["La", "6k", 0.1874, 0.4585, 0.5], ["Mn", "2c", "1/3", "2/3", 0], ["Mn", "3g", 0.8464, 0, 0.5], ["C", "3g", 0.1943, 0, 0.5], ["C", "3g", 0.5579, 0, 0.5], ["C", "3g", 0.6805, 0, 0.5], ["C", "6j", 0.1991, 0.4888, 0]], "relaxed_in": "r²SCAN", "starting_structure": "a guess, made by putting other elements into another crystal's structure, and relaxing or resizing it with learned potentials"}, "ground_state": {"method": "r²SCAN", "program": "dft", "energy_above_hull_meV_per_atom": 16, "magnetic_order": "antiferromagnetic"}, "notes_on_the_results": {"notes": ["By Löwdin's projections, Mn1's d orbitals hold 5.69 electrons, and dxy + dx²−y² − (dxz + dyz)/2 − dz² is −0.23, with z along the axis of Vzz; Mn2's d orbitals hold 5.69 electrons, and dxy + dx²−y² − (dxz + dyz)/2 − dz² is −0.25, with z along the axis of Vzz. These counts move charge from anions to cations, so they compare only between sites with like neighbours, and to about 0.03 electron. A positive imbalance makes Vzz more positive, but uneven p orbitals, which aren't counted, often outweigh it.", "At La1, La2, La3, C1, C2, C3 and C4, a coarser mesh of k-points may change the gradient by up to a quarter, or by 0.04 × 10²¹ V/m² where it is small.", "Where the asymmetry is near 1, Vzz's sign and axis say little."]}, "run_times": {"this_property": ["r²SCAN single point with electric field gradients, 2 runs (64 atoms, spin-polarised): 20 min (60 k-points) and 33 min (84 k-points) on 16 vCPUs (Intel Xeon).", "r²SCAN single point (64 atoms, 162 k-points, spin-polarised): 73 min on 16 vCPUs (Intel Xeon).", "Together these used 34 vCPU-hours."]}}